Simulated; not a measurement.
{"formula": "ZrMnCoSi2", "space_group": "I-4m2", "property": "magnetic ground state among collinear orders", "method": {"name": "r²SCAN", "program": "dft", "known_error": "On metals of V to Ni other than oxides and halides in our tests, it told rightly whether a magnet has a net moment or is an antiferromagnet in 82 of 96, made strong magnets' net moments 14% too large on average, and gave moments to 13 of 22 that have no magnetic order. Its competing phases and elements may have used any of our builds. Put on one zero, their energies agreed within 0.13 meV per atom in nine of ten, but about one magnetic run in fifty ended in another state."}, "notes": ["The moments are spins alone, and a site's is that within a sphere whose radius is about 0.4 of its atom's shortest bond.", "The polarisation is averaged over about 0.1 eV.", "Moments that are too large can reverse the polarisation's sign, as they do in iron.", "r²SCAN puts the magnetic metals Cr, Fe and Co too low in energy beside many of their compounds, so one that has been made can seem unstable, most of all where that element is among its competing phases.", "In our tests r²SCAN made most magnetic metals' net moments too large, a few by over half. A weak moment can be several times too large, and even a large one may not be real."], "caution": "Some of these results are doubtful; see the notes after them.", "values": {"magnetic_order": "ferromagnetic", "kind_of_order_is_decided_in_this_method": true, "net_moment_μB_per_formula_unit": 4.48, "magnetisation_T": 0.73, "site_moments_μB": {"Zr": 0.06, "Mn": 3.1, "Co": 1.33, "Si": -0.05}, "spin_polarisation_at_fermi_level_percent": 24, "list_of_orders": [{"order": "parallel spins", "energy_meV_per_magnetic_atom": 0}, {"order": "spins opposed in 1/4 of the Co–Mn pairs at 2.64 Å, half of the Mn–Mn pairs at 3.74 Å and none of the Co–Mn pairs at 5.14 Å (0.9 μB on Co)", "energy_meV_per_magnetic_atom": 41}, {"order": "spins opposed in none of the Co–Mn pairs at 2.64 Å, none of the Mn–Mn pairs at 3.74 Å and all of the Co–Mn pairs at 5.14 Å (1.0 μB on Co)", "energy_meV_per_magnetic_atom": 46}]}, "structure": {"cell": {"a": 3.74, "c": 10.275}, "sites": [["Zr", "2a", 0, 0, 0], ["Mn", "2c", 0, 0.5, 0.25], ["Co", "2d", 0, 0.5, 0.75], ["Si", "4e", 0, 0, 0.3871]], "relaxed_in": "r²SCAN", "starting_structure": "a calculated one from the Open Quantum Materials Database"}, "ground_state": {"method": "r²SCAN", "program": "dft", "energy_above_hull_meV_per_atom": 41}, "notes_on_the_results": {"notes": ["By their coarse meshes of k-points, the list's energies can be several meV off.", "This is the lowest state found from ten collinear starts. The list's distances and energies, per Mn or Co atom, are from rougher runs with fewer k-points, on the structure relaxed from parallel spins. With the two compared states relaxed and with the full k-points, the best other state of short period (spins opposed in none of the Co–Mn pairs at 2.64 Å, none of Mn–Mn at 3.74 Å and all of Co–Mn at 5.14 Å) lies 45 meV per Mn or Co atom higher. An order that turns over less often, as with two layers up and two down, or unevenly, as with one spin in four, lies closer to parallel spins, at +38 meV per Mn or Co atom with the full k-points, but isn't counted as the best other state. The list leaves out further states, from +52 up."]}}